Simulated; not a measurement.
{"formula": "MgAgZn", "space_group": "P-6m2", "property": "electric field gradients and quadrupole couplings", "method": {"name": "r²SCAN", "program": "dft", "known_error": "In our tests on 74 crystals, 83 quadrupole couplings of various elements lay typically 10% from the measured ones, and within 25% four times in five, though small ones can be far off."}, "notes": ["The gradients are for atoms at rest. Vzz is the tensor's principal value of largest size. A coupling is the size of eQVzz/h, for the isotope's tabulated quadrupole moment Q (Stone, IAEA, INDC(NDS)-0833, 2021)."], "caution": "Some of these results are doubtful; see the notes after them.", "values": {"sites": {"Mg": {"Vzz_1e21_V_per_m2": -0.25, "asymmetry": 0.0, "isotope": "25Mg", "quadrupole_coupling_size_MHz": 1.2, "highest_NQR_line_MHz": 0.359}, "Ag": {"Vzz_1e21_V_per_m2": 3.25, "asymmetry": 0.0}, "Zn": {"Vzz_1e21_V_per_m2": 6.09, "asymmetry": 0.0, "Vzz_axis": "along c", "isotope": "67Zn", "quadrupole_coupling_size_MHz": 18.0, "highest_NQR_line_MHz": 5.39}}}, "structure": {"cell": {"a": 4.504, "c": 2.954}, "sites": [["Mg", "1a", 0, 0, 0], ["Ag", "1d", "1/3", "2/3", 0.5], ["Zn", "1f", "2/3", "1/3", 0.5]], "relaxed_in": "r²SCAN", "starting_structure": "a calculated one from the Alexandria database"}, "ground_state": {"method": "r²SCAN", "program": "dft", "energy_above_hull_meV_per_atom": 49, "magnetic_order": "none"}, "notes_on_the_results": {"notes": ["At Mg and Ag, a coarser mesh of k-points may change the gradient by up to a quarter, or by 0.04 × 10²¹ V/m² where it is small.", "The remaining notes are on the crystal's structure and ground state.", "Another structure of this formula, one built by analogy with a form of MgCuZn, in space group Imma, lies 49 meV per atom below the crystal."]}, "run_times": {"this_property": ["r²SCAN single point with electric field gradients (3 atoms, 23,750 k-points): 7 s on 16 vCPUs (AMD EPYC).", "r²SCAN single point with electric field gradients (3 atoms, 9,072 k-points): 31 s on 4 vCPUs (Intel Xeon).", "Together these used 3.9 vCPU-minutes."]}}